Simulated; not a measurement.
{"material": "P6₃/mmc La(0001) on Fm-3m CoSi₂(111)", "family": "joints between two conductors", "design": {"substrate": "CoSi2", "film": "La", "fit": 1}, "method": "One abrupt interface between two stoichiometric slabs in vacuum, at 0 K, with the film strained to the substrate. Each crystal was relaxed beforehand in r²SCAN+rVV10 in VASP. The learned potential PET-MAD ranked its faces and endings, and with D3 chose the arrangement, and but for a ferromagnet set the film's thinning and inner displacements and each slab's far face, which DFT holds as they are. r²SCAN+rVV10 in our DFT code (PAW, 480 eV, dipole correction) relaxed up to 6 Å on each side of the interface, and the same atoms of each slab alone, for up to three pairs of endings. The values are those of the pair with the highest work of separation less what its two cuts cost in the potential.", "check_against_measurements": {"summary": "The works were compared with published values for 30 pairs. The 6 pairs of solid elements, whose values rest on estimated surface energies, were 0.27 J/m² off (root mean square), but the 24 of a metal on a carbide, nitride or boride, mostly measured as liquid drops and then raised by 28% (the median by which the solid metals' calculated surface energies exceed their liquids' measured surface tensions), were 1.3 J/m² too high on average, and their differences hardly beat predicting none (1.15 against 1.26 J/m²). The work functions of 41 faces, nearly all of elements, were 0.31 eV off, and 0.11 eV too low on average. Works between other compounds, and the distance, are unchecked. About a fifth of the library was added after this comparison: most of its magnets, ordered alloys and semimetals, every crystal of over 24 atoms, and those with Pr, Nd or a noble gas.", "properties": {"work of separation": {"bar": "missed, with an error in a change of 1.18 J/m², against a bar of 0.45 and 1.44 for predicting no change", "least_change_taken_as_resolved": "1.45 J/m²"}, "contact potential": {"bar": "missed, with an error in a change of 0.41 eV, against a bar of 0.30 and 0.82 for predicting no change", "least_change_taken_as_resolved": "0.45 eV"}}}, "warnings": ["Nothing tests whether the two crystals would react, or whether this interface could be grown. Other faces, endings or oxygen contents can give very different values."], "caution": "Some of these results are doubtful; see the notes after them.", "substrate": {"formula": "CoSi2", "space_group": "Fm-3m", "lattice_lengths_A": [5.308, 5.308, 5.308], "face": "(111)", "cells_in_the_ending": 1, "outer_planes_before_relaxing": "Si, Co at 0.8 Å, Si at 1.5 Å", "bare_work_function_eV": 5.23}, "film": {"formula": "La", "space_group": "P6_3/mmc", "lattice_lengths_A": [3.75, 3.75, 11.956], "face": "(0001)", "cells_in_the_ending": 1, "outer_planes_before_relaxing": "La, La at 3.0 Å", "bare_work_function_eV": 3.39}, "fit": "1 cell of La(0001) on 1 of CoSi₂(111), with [2-1-10] along [10-1], in 12.2 Å² and 16 atoms; the film is strained by +0.1% and +0.1% in the plane and +0.1% along its normal", "values": {"work_of_separation_J_per_m2": 3.76, "shortest_distance_across_A": 2.97, "contact_potential_eV": -1.84}, "standard_errors": {}, "definitions": {"work_of_separation_J_per_m2": "The energy to part the interface into two relaxed slabs, with the film still strained.", "shortest_distance_across_A": "The shortest distance between an atom of the substrate and one of the film.", "contact_potential_eV": "The film's work function less the substrate's, on the bare faces that join."}, "search": ["the learned potential PET-MAD, with D3's dispersion, relaxed 32 placings, and has a work of separation of 3.56 J/m² for this one", "CoSi₂ ends, before relaxing and in one cell of its face, in Si, Co at 0.8 Å, Si at 1.5 Å", "La ends, before relaxing and in one cell of its face, in La, La at 3.0 Å"], "other_endings": [], "bonding": "shortest distance across 2.97 Å (La–Si, the film's atom first); contacts within 1.17 times their covalent radii and 0.7 Å of both atoms' shortest: La–Si 32.8 per nm² at 2.97–3.43 Å, La–Co 24.6 per nm² at 3.41 Å", "structure": {"cell_A": [[3.753, 0.0, 0.0], [-1.877, 3.25, 0.0], [0.0, 0.0, 34.56]], "symbols": "Si Co Si Si Co Si Si Co Si Si Co Si La La La La", "substrate_atoms": 12, "positions_from_the_learned_potential_A": [[-0.01, 2.17, 6.72], [1.87, 3.25, 7.34], [1.87, 1.08, 8.12], [3.75, 0.0, 9.64], [1.87, 1.08, 10.41], [-0.0, 2.17, 11.18], [1.88, 1.08, 12.71], [-0.0, 2.16, 13.47], [1.88, 3.25, 14.23], [0.0, 2.16, 15.72], [1.88, 3.25, 16.55], [1.87, 1.07, 17.1], [0.81, 0.55, 27.84], [2.69, 1.63, 25.07], [1.11, 0.43, 22.22], [-0.01, 2.14, 19.15]], "relaxed_positions_A": [[-0.01, 2.17, 6.72], [1.87, 3.25, 7.34], [1.87, 1.08, 8.12], [3.75, 0.0, 9.64], [1.87, 1.08, 10.41], [-0.0, 2.17, 11.18], [1.88, 1.08, 12.72], [0.01, 2.16, 13.47], [1.89, 3.24, 14.24], [0.03, 2.15, 15.74], [1.91, 3.23, 16.54], [1.91, 1.06, 17.14], [0.61, 0.62, 28.3], [2.49, 1.7, 25.54], [1.03, 0.52, 22.5], [0.04, 2.14, 19.17]], "largest_force_eV_per_A": 0.036}, "notes_on_the_results": {"warnings": ["The interface has rearranged, moving an atom of La in La by 2.9 Å. The work includes that, and another search could end elsewhere."]}, "run_times": ["structure search with the learned potential PET-MAD and D3 (16 atoms): 85 s on 16 vCPUs (AMD EPYC).", "r²SCAN+rVV10 relaxation of a slab in our DFT code (16 atoms): 146 s on 16 vCPUs (AMD EPYC).", "r²SCAN+rVV10 single point of a slab in our DFT code, 2 runs (4 to 16 atoms): 9 to 37 s each on 16 vCPUs (AMD EPYC).", "r²SCAN+rVV10 relaxation of a slab in our DFT code (12 atoms): 16 s on 16 vCPUs (AMD EPYC).", "r²SCAN+rVV10 single point of a slab in our DFT code (12 atoms): 13 s on 16 vCPUs (Intel Xeon).", "r²SCAN+rVV10 relaxation of a slab in our DFT code (4 atoms): 24 s on 16 vCPUs (AMD EPYC)."]}